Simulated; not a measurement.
{"formula": "Sr2Rh4InSn3", "space_group": "P-4m2", "property": "optical response and colour of a metal", "method": {"name": "r²SCAN", "program": "dft", "known_error": "In our tests on 21 metals, its reflectance near 633 nm missed the measured one by 4 percentage points in the median, but by 19 to 28 in copper, TiN and AuAl₂, and in an earlier test by 38 in VN."}, "notes": ["The spectrum is that of independent particles, without local fields or spin–orbit coupling. The free electrons' damping isn't calculated, but taken as 0.1 eV. The transitions between bands are smeared by 0.1 eV, and their lifetimes, which would smooth peaks and dips, are left out.", "A reflectance is a flat surface's at normal incidence, and the colour is that of its mirror reflection in daylight. They and ε are means over polarisations. The film is free-standing and has that mean ε, and the sunlight is AM1.5G. The sphere is far smaller than the wavelength, and a value for a range is a mean over photon energy.", "The lowest plasmon is taken as the first energy at which ε₁ rises through zero with an ε₂ under 2, or under 5 if that zero is sharp. The strongest peak of energy loss can lie far higher. Over 8 eV ε₁ often grazes zero, so the plasmon can be many eV wide, and another zero could have counted. Its energy hasn't been tested against measurement."], "structure": {"cell": {"a": 4.521, "c": 10.847}, "sites": [["Sr", "2g", 0, 0.5, 0.2442], ["Rh", "1a", 0, 0, 0], ["Rh", "1b", 0.5, 0.5, 0], ["Rh", "2g", 0, 0.5, 0.633], ["In", "1c", 0.5, 0.5, 0.5], ["Sn", "1d", 0, 0, 0.5], ["Sn", "2g", 0, 0.5, 0.8756]], "relaxed_in": "r²SCAN", "starting_structure": "a calculated one from the Alexandria database"}, "values": {"unscreened_plasma_energy_of_free_electrons_eV": 3.78, "least_unscreened_plasma_energy_over_polarisations_eV": 3.13, "polarisation_of_plasmon_and_onset": "across c", "lowest_plasmon_eV": 12.27, "interband_onset_eV": null, "reflectance_percent": {"450 nm": 52, "550 nm": 56, "633 nm": 59, "650 nm": 60}, "permittivity_at_633_nm": {"ε1": -6.4, "ε2": 14}, "interband_ε2": {"0.5 eV": 83, "0.75 eV": 56, "1 eV": 34, "1.25 eV": 27, "1.5 eV": 19, "2 eV": 13, "3 eV": 7.3, "5 eV": 4.9}, "plasmonic_quality_−ε1/ε2_at_633_nm": 0.47, "colour_CIELAB": {"L*": 79, "a*": 1, "b*": 4, "C*": 4}, "sunlight_absorbed_by_an_opaque_piece_percent": 38, "daylight_through_a_10_nm_film_percent": 34, "width_of_hyperbolic_range_eV": 0.0, "absorption_of_a_small_sphere_in_water_um2_per_um3": {"400 to 700 nm": 27, "700 to 1350 nm": 5.6}, "mean_interband_ε2_from_800_to_2500_nm": 40}, "ground_state": {"method": "r²SCAN", "program": "dft", "energy_above_hull_meV_per_atom": 0, "magnetic_order": "none"}, "notes_on_the_results": {"notes": ["The free electrons' plasma energy is 3.78 eV (4.1 across c and 3.1 along c). The plasmon is given for light polarised across c, where the crystal conducts best. That polarisation's ε₁ first rises through zero at 4.20 eV, but with an ε₂ of 4.5 that is too damped to count as a plasmon. With such a loss a zero counts only if its width is under a fifth of its energy, and this one's width is 4.04 eV. The lowest zero that is sharp, or has little loss, is the plasmon at 12.27 eV.", "For light polarised across c, the ε₂ of the transitions between bands is already over 1 at 0.3 eV, the lowest energy that is looked at, so no onset is given. A clear window, in which it stays under 1 just above the plasmon, is looked for only where the plasmon lies under 5 eV.", "The absorption of a small sphere of it in water has no strong, clear peak between 0.5 and 5 eV, but rises to 57 μm² per μm³ by 5 eV. The sphere's plasmon needs ε₁ near −3.5 and a small ε₂.", "From 3.42 eV to 4.20 eV, ε₁ is negative for one polarisation and positive for another, and that is the widest of several such stretches. But to count as hyperbolic it has to be larger in size than ε₂ in both, and no such range is 0.05 eV wide. Within that stretch it comes nearest at 3.60 eV, where ε is −1.5 + 5.4i across c and 0.92 + 5.5i along c."]}, "run_times": {"this_property": ["r²SCAN single point with independent-particle optics (10 atoms, 256 k-points, 128-point k-mesh for the optics, 169 bands, k·p interpolation between the k-points): 3.5 min on 4 vCPUs (AMD EPYC)."]}}